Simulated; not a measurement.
{"formula": "SrRhIrP2", "space_group": "P3_221", "property": "band gap under pressure", "method": {"name": "r²SCAN, from cells of slightly less and more volume with the shape and atoms relaxed, at 0 K", "program": "dft", "known_error": "In our tests of r²SCAN on nine mostly stiff crystals without moments, the gap's dE/d ln V was on average 1.0 eV from the measured one and its dE/dP 7 meV per GPa, though a soft crystal's error per GPa can be many times that."}, "notes": ["The slopes leave out spin–orbit coupling, which can change them."], "caution": "The crystal's structure or ground state is in some doubt; see the notes after the results.", "structure": {"cell": {"a": 6.729, "c": 7.075}, "sites": [["Sr", "3a", 0.4013, 0, "2/3"], ["Rh", "3a", 0.8716, 0, "2/3"], ["Ir", "3b", 0.4855, 0, "1/6"], ["P", "6c", 0.1216, 0.7831, 0.0404]], "relaxed_in": "r²SCAN", "starting_structure": "a calculated one, made by putting other elements into a structure from the Materials Project or the Crystallography Open Database and relaxing it with the learned potential PET-OMat"}, "values": {"gap_slope_with_pressure_meV_per_GPa": 10.4, "gap_slope_with_log_volume_eV": -1.42, "least_direct_gap_slope_with_log_volume_eV": -1.23, "hydrostatic_bulk_modulus_GPa": 136}, "ground_state": {"method": "r²SCAN", "program": "dft", "energy_above_hull_meV_per_atom": 0, "band_gap_eV": 0.38, "band_gap_with_spin_orbit_eV": 0.32, "magnetic_order": "none"}, "notes_on_the_results": {"notes": ["With 1% less and more volume (steps of 0.01 in ln V), and the shape and atoms relaxed, the pressure changes by +1.40 and −1.33 GPa, which is a bulk modulus of 136 GPa. Each 1% of volume changes a by 0.34% and c by 0.32%.", "The r²SCAN gap changes by +14 meV when squeezed and by −14 meV when stretched, so dE/d ln V is −1.42 eV and dE/dP is 10.4 meV per GPa.", "The least direct gap changes by +12 meV when squeezed and by −12 meV when stretched, so its dE/d ln V is −1.23 eV and its dE/dP is 9.0 meV per GPa.", "The remaining notes are on the crystal's structure and ground state.", "In r²SCAN, a gap as narrow as this crystal's is often half the real one, or less."]}, "run_times": {"this_property": ["r²SCAN relaxation in a fixed cell, 5 runs (15 atoms, 144 k-points): from 9 s (1 step) to 21 s (5 steps) on 16 vCPUs (AMD EPYC), summing to 74 s.", "r²SCAN single point with band energies, 3 runs (15 atoms, 5×5×5 k-mesh, bands at 37 k-points): 9 to 16 s each on 16 vCPUs (AMD EPYC), summing to 38 s.", "Together these used 30 vCPU-minutes."]}}